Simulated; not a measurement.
{"what": "the Si 2p and N 1s XPS lines at a defect", "defect": "a vacancy of N", "place": "3.2 Å into the amorphous Si₃N₄ from interface 1, Si(001) under Si₃N₄", "stack": "Si₃N₄ on Si(001)", "model": "The clean cell has 253 atoms and is 11.5 × 11.5 Å in the plane. It repeats 19 Å of Si and 10 Å of amorphous Si₃N₄, with no vacuum. In the plane the Si has r²SCAN's lattice constant (a = 5.444 Å). The film is one small network of about 2.9 g/cm³, which stands in for the glass. 12% of its atoms are H, which its band edges and permittivity leave out. The channel's atoms with one, two and three bonds to N number 1, 6 and 2 at interface 1, and 2, 5 and 3 at interface 2. The cell has one twofold N atom and one fourfold N atom. The cell is one of 48 networks that were annealed by switching bonds under a model of springs, with 18 H atoms on chosen sorts of site. The learned potential PET-MAD relaxed the lowest, and r²SCAN chose among eight for a low energy, a clean gap, a small field in the channel and a usual density. The cell was aged until 47 anneals and pushes with PET-MAD proposed nothing that r²SCAN put 0.01 eV lower. r²SCAN then relaxed its atoms and its period. A real interface has many local structures, and this is only one.", "method": "XPS binding energies by ΔSCF in VASP 6.6.1, with plane waves to 420 eV and PAW potentials, in the screened hybrid HSE06, the meta-GGA r²SCAN and the GGA PBEsol, each self-consistent. A binding energy is the total energy with one core electron taken from one atom, less the ground state's, with the atoms held. The valence electrons relax about the hole. The hole is spherical and has no spin, and the other core electrons are frozen, so there are no multiplets, spin–orbit splittings, satellites or widths. The structures were relaxed beforehand in our DFT code's HSE06. The runs have the one k-point (¼, ¼, ¼). The electron leaves the cell, and the hole's periodic images are removed by this study's own solution of Komsa and Pasquarello's model, with the layers' calculated optical permittivities. That leaves a lone hole at its nearest interface, with the thick layer on each side going on for ever, and with any layer of under 8.5 Å between them as it is. No layer has free carriers. The defect has the lowest form that a search found near its site, from starts that were built by rule or proposed by learned potentials. It's named as it was built, and its bonds show what it became. Only a few of the added and near atoms have a hole. Most near ones were picked for a bond to an added atom or for the largest change of their potential in our DFT code, so they aren't typical. Each charge has the spin that a search for lower electronic states found in our DFT code, and keeps it with the hole. Of the charges that stayed at the defect, those given are up to three that HSE06 has lowest as the Fermi level crosses the gap of Si, with the one at its top, and the neutral one of a bare O vacancy. None under −4 was tried, and those over +4 only for some impurities and added protons. The defect's own images are removed by that model too, with static permittivities, and its cell is lined up with the clean stack at the far atoms. The PAW files are H, N and Si_GW. VASP's warning from BRMIX comes once, as a charged cell's run starts from neutral atoms' densities, and is harmless there. Where mixing didn't settle, a run went on by direct minimisation, and any error from FEXCP is that first try's.", "known_errors": "Against measurements, this study's HSE06 values (r²SCAN's at metals) were off on average by 0.32 eV (28.4%) in 55 shifts of atoms at interfaces or defects (with the right sign in 50 of the 51 of 0.3 eV or more), 0.33 eV (12.1%) in 16 shifts between layers (with the right sign in 16 of the 16 of 0.3 eV or more) and 0.42 eV (42% of a typical shift of 1 eV) in 38 lines counted from another element's or from a metal's Fermi level. Our marks are 25% with nine right signs in ten for each of the first two groups, and 0.5 eV for the third. By those, the first misses. Without GeO₂'s values, whose miss led us to change Ge's PAW file, the first group was 0.29 eV (26.6%) off, and the first misses. 49 more measured values have no calculated one. A measured peak's assignment to a bonding is itself often inferred, and some were measured on another shell, as Ga's and Ge's 3d. Of the shifts in the first two groups, Si's 36 were 0.20 eV (10.8%) off. As a test of the frozen core, HSE06's shifts between gas molecules were set against all-electron ΔSCF in PySCF: Si 2p was, on average over 5 shifts, 0.26 eV (12%) too large; N 1s was, on average over 5 shifts, 0.07 eV (2%) off. In r²SCAN, a cell of twice the area moved six shifts in three clean stacks by up to 0.04 eV (4% of a shift of 1 eV), and a 4 × 4 mesh of k-points by up to 0.01. A shift between two layers includes this model's interface dipole. Its error can only be judged from the band offsets, which have the functional's own error too. In our DFT code's HSE06 its barrier for holes from Si into amorphous Si₃N₄, as a mean over its interfaces, is 0.43 eV (23%) under the median of 5 laboratories' measurements. Over this study's defects the size checks average 0.02, 0.03 and 0.07 eV at charges 0, ±1 and ±2 (about 9, 3 and 6% of the initial-state changes), though far-reaching forms have none. At ±3 and ±4, where few have one, the correction for the defect's images averages 0.4 eV (25%). No higher charge has one, so those are the least sure. ", "notes": ["With the defect in charge −1, a neighbouring Si has moved into the vacant site.", "No value is given where a run didn't converge or gave no result. That is so in HSE06 for Si166 in charge +1.", "No value is given where the hole pulls an empty level under the filled ones, and draws electrons into it, which sudden photoemission need not do. That is so in r²SCAN and PBEsol for Si166 in charge +1.", "A hole and its periodic images can pull an empty level under the filled ones, and the lowest state then has electrons in that level, which sudden photoemission need not put there. Where that happened or was likely, or the run didn't settle, the value is instead that of the state which direct minimisation reaches from the ground state's orbitals, with no empty bands, of which VASP warns. That is so in PBEsol for N231 in charge +1."], "conventions": "A shift is positive where the binding energy is higher, and counts from a layer's mean line in the clean stack: Si 2p from that of the Si and N 1s from that of the amorphous Si₃N₄. A mean line is that of the layer's regular inner atoms, with their mean initial state and the mean screening of up to three of them. A shift's initial-state part is that of the core's Kohn–Sham level in the ground state, and its final-state part is the rest, which comes from how the hole is screened. Each binding energy is calculated as a difference from the same line in a gas, and put on an absolute scale by the measured Si 2p at 107.3 eV in SiH₄ (as given in Ozaki, arXiv:1607.05544, 2016) and N 1s at 405.56 eV in NH₃ (as given in Huang, J. Chem. Theory Comput., 20, 7990, 2024). A shift uses no measured value. The valence edge of Si is its bulk's, at the layer's middle in the clean stack, in each functional's own bands, and a crystal's includes spin–orbit coupling. Its distance from this cell's last filled level is our DFT code's, with r²SCAN's for PBEsol. A measurement from the Fermi level is higher by that level's height over the edge. An IAO charge is an atom's charge in our DFT code's intrinsic atomic orbitals, in HSE06, without the hole. Atoms keep their numbers in the clean stack. A depth counts from the plane that divides two layers, which an interface's own atoms can lie on either side of. Both interfaces are Si(001) under Si₃N₄. Added atoms follow the last. A change is an atom's binding energy with the defect, less its own in the clean stack. Places in Å count from the defect's centre, with z across the layers. A size check is what a cell of twice the area, relaxed again, would add to a line's initial-state part, going by the potential at that atom in our DFT code's HSE06. The values don't include it.", "mean_lines_of_the_clean_stack": [{"line": "Si 2p", "layer": "Si", "inner_atoms": 81, "of_which_a_hole_counts_in_the_mean": 1, "shift_eV": "the zero", "Si 2p binding energy from the valence edge of Si, eV": {"HSE06": 99.15, "r²SCAN": 99.3, "PBEsol": 99.61}, "standard_deviation_of_their_initial_state_shifts_in_PBEsol_eV": 0.13, "slope_of_the_layer's_initial_state_shifts_along_z_in_PBEsol_eV_per_nm": 0.06, "part of the line that is screening by the other layers, in the continuum model, eV": 0.02}, {"line": "Si 2p", "layer": "amorphous Si₃N₄", "inner_atoms": 23, "of_which_a_hole_counts_in_the_mean": 3, "shift_eV": {"HSE06": 2.58, "r²SCAN": 2.67, "PBEsol": 2.37}, "Si 2p binding energy from the valence edge of Si, eV": {"HSE06": 101.73, "r²SCAN": 101.97, "PBEsol": 101.98}, "standard_deviation_of_their_initial_state_shifts_in_PBEsol_eV": 0.36, "slope_of_the_layer's_initial_state_shifts_along_z_in_PBEsol_eV_per_nm": -0.1, "part of the line that is screening by the other layers, in the continuum model, eV": -0.12}, {"line": "N 1s", "layer": "amorphous Si₃N₄", "inner_atoms": 18, "of_which_a_hole_counts_in_the_mean": 3, "shift_eV": "the zero", "N 1s binding energy from the valence edge of Si, eV": {"HSE06": 397.28, "r²SCAN": 397.53, "PBEsol": 397.8}, "standard_deviation_of_their_initial_state_shifts_in_PBEsol_eV": 0.38, "slope_of_the_layer's_initial_state_shifts_along_z_in_PBEsol_eV_per_nm": -0.1, "part of the line that is screening by the other layers, in the continuum model, eV": -0.11}], "the_same_atoms_in_the_clean_stack": [{"atom": "Si166", "place": "3.6 Å into the amorphous Si₃N₄ from interface 1", "bonds_angstrom": {"N143": 1.702, "N232": 1.724, "N231": 1.795, "N230": 1.825}, "iao_charge": 1.46, "Si 2p shift, eV": {"HSE06": 2.78, "r²SCAN": 2.86, "PBEsol": 2.55}, "parts_of_PBEsol's_shift_eV": {"initial_state": 1.3, "final_state": 1.25}}, {"atom": "N231", "place": "2.6 Å into the amorphous Si₃N₄ from interface 1", "bonds_angstrom": {"Si182": 1.705, "Si166": 1.795, "Si183": 1.805}, "bond_angles_degrees": [103, 106, 114], "iao_charge": -1.11, "N 1s shift, eV": {"HSE06": -0.29, "r²SCAN": -0.31, "PBEsol": -0.29}, "parts_of_PBEsol's_shift_eV": {"initial_state": -0.14, "final_state": -0.15}}], "with_the_defect": [{"charge": "+1", "net_spin_moment_mu_B": 0, "Fermi levels at which our DFT code's HSE06 has it lowest of the charges that stayed at the defect, in eV over the valence edge of Si where that layer comes nearest, in a gap of 1.13 eV": [0.0, 0.56], "place": "3.2 Å into the amorphous Si₃N₄ from interface 1", "new_bonds_angstrom": {"Si177–Si181": 2.58}, "atoms_with_a_hole": [{"atom": "Si166", "which": "2.8 Å from the defect's centre", "place": "3.6 Å into the amorphous Si₃N₄ from interface 1", "bonds_angstrom": {"N143": 1.639, "N231": 1.66, "N232": 1.688}, "bond_angles_degrees": [110, 117, 131], "iao_charge": 1.53, "size_check_eV": 0.03}, {"atom": "N231", "which": "3.4 Å from the defect's centre", "place": "2.5 Å into the amorphous Si₃N₄ from interface 1", "bonds_angstrom": {"Si166": 1.66, "Si182": 1.713, "Si183": 1.826}, "bond_angles_degrees": [106, 108, 116], "iao_charge": -1.08, "N 1s shift, eV": {"HSE06": 0.74, "r²SCAN": 0.67, "PBEsol": 0.62}, "parts_of_PBEsol's_shift_eV": {"initial_state": 0.77, "final_state": -0.15}, "change_eV": {"HSE06": 1.02, "r²SCAN": 0.98, "PBEsol": 0.9}, "parts_of_PBEsol's_change_eV": {"initial_state": 0.91, "final_state": -0.01}, "size_check_eV": 0.03}], "near_atoms_angstrom": {"Si181": [-0.63, 0.3, -1.31], "Si177": [-0.62, -1.26, 0.73], "N197": [0.17, -0.73, 2.18], "N218": [-1.2, 1.85, -0.82], "N245": [0.92, 0.71, -2.06], "N224": [2.16, -1.51, -0.9], "Si163": [2.38, 0.05, -1.5], "Si166": [1.78, 2.13, 0.44], "N206": [0.1, -2.82, 0.44], "Si180": [-0.15, 0.87, 2.75], "N240": [-2.24, -1.35, 1.35], "N232": [1.3, 1.74, 2.01], "N137": [-1.63, 1.44, 2.16], "N143": [2.89, 1.14, -0.26], "Si192": [1.82, -2.6, 0.38], "N211": [-1.71, 0.11, -2.77], "N239": [-2.69, -1.56, -1.19], "N231": [1.08, 3.11, -0.7]}, "PBEsol's initial-state changes of the near atoms' lines, with no hole, eV": {"Si181 2p": 0.4, "Si177 2p": 0.56, "N197 1s": 0.8, "N218 1s": 0.66, "N245 1s": 0.53, "N224 1s": 0.58, "Si163 2p": 0.42, "Si166 2p": 1.05, "N206 1s": 0.37, "Si180 2p": 0.7, "N240 1s": 0.35, "N232 1s": 1.07, "N137 1s": 0.39, "N143 1s": 0.67, "Si192 2p": 0.18, "N211 1s": 0.3, "N239 1s": 0.14}}, {"charge": "−1", "net_spin_moment_mu_B": 0, "Fermi levels at which our DFT code's HSE06 has it lowest of the charges that stayed at the defect, in eV over the valence edge of Si where that layer comes nearest, in a gap of 1.13 eV": [0.57, 1.13], "place": "3.2 Å into the amorphous Si₃N₄ from interface 1", "new_bonds_angstrom": {"Si121–N211": 1.75, "Si166–Si181": 2.26, "Si177–Si181": 2.4}, "broken_bonds_angstrom": {"Si121–N228": 2.97, "Si181–N211": 3.21}, "atoms_with_a_hole": [{"atom": "Si166", "which": "2.3 Å from the defect's centre", "place": "3.6 Å into the amorphous Si₃N₄ from interface 1", "bonds_angstrom": {"N143": 1.706, "N232": 1.746, "N231": 1.798, "Si181": 2.26}, "iao_charge": 1.11, "Si 2p shift, eV": {"HSE06": 1.2, "r²SCAN": 1.28, "PBEsol": 1.11}, "parts_of_PBEsol's_shift_eV": {"initial_state": 0.11, "final_state": 1.0}, "change_eV": {"HSE06": -1.58, "r²SCAN": -1.59, "PBEsol": -1.44}, "parts_of_PBEsol's_change_eV": {"initial_state": -1.19, "final_state": -0.25}, "size_check_eV": 0.03}, {"atom": "N231", "which": "3.4 Å from the defect's centre", "place": "2.5 Å into the amorphous Si₃N₄ from interface 1", "bonds_angstrom": {"Si182": 1.743, "Si183": 1.765, "Si166": 1.798}, "bond_angles_degrees": [98, 103, 107], "iao_charge": -1.13, "N 1s shift, eV": {"HSE06": -1.08, "r²SCAN": -1.07, "PBEsol": -0.98}, "parts_of_PBEsol's_shift_eV": {"initial_state": -0.72, "final_state": -0.26}, "change_eV": {"HSE06": -0.79, "r²SCAN": -0.77, "PBEsol": -0.69}, "parts_of_PBEsol's_change_eV": {"initial_state": -0.58, "final_state": -0.11}, "size_check_eV": 0.01}], "near_atoms_angstrom": {"Si181": [-0.18, 0.54, -0.58], "Si177": [-0.6, -1.31, 0.88], "Si166": [1.38, 1.82, 0.44], "N245": [0.9, 0.69, -2.07], "N218": [-1.28, 1.83, -0.89], "N197": [0.13, -0.78, 2.36], "N224": [2.12, -1.5, -0.87], "Si163": [2.38, 0.08, -1.45], "N206": [0.14, -2.85, 0.55], "N240": [-2.26, -1.38, 1.34], "Si180": [-0.13, 0.87, 2.84], "N143": [2.82, 1.1, -0.13], "N137": [-1.62, 1.38, 2.2], "N232": [1.28, 1.75, 2.19], "Si192": [1.84, -2.57, 0.44], "N239": [-2.62, -1.39, -1.28], "N231": [1.07, 3.15, -0.73]}, "PBEsol's initial-state changes of the near atoms' lines, with no hole, eV": {"Si181 2p": -1.3, "Si177 2p": -0.32, "Si166 2p": -1.19, "N245 1s": -0.31, "N218 1s": -0.23, "N197 1s": 0.03, "N224 1s": -0.1, "Si163 2p": -0.41, "N206 1s": -0.32, "N240 1s": -0.12, "Si180 2p": -0.22, "N143 1s": -0.43, "N137 1s": -0.24, "N232 1s": -0.4, "Si192 2p": -0.43, "N239 1s": -0.36, "N231 1s": -0.58}}], "agreement_of_the_functionals_on_the_changes": {"margin": 0.1, "all methods": {"on_each_atom's_sign": {"agree": 3, "disagree": 0}, "on_each_pair's_order": {"agree": 3, "disagree": 0}}, "r²SCAN against HSE06": {"on_each_atom's_sign": {"agree": 3, "disagree": 0}, "on_each_pair's_order": {"agree": 3, "disagree": 0}, "mean_difference": -0.01, "mean_absolute_difference_as_percent_of_the_mean_size": 2.1, "mean_absolute_difference_in_changes_between_atoms_as_percent_of_their_mean_size": 2.3}, "PBEsol against HSE06": {"on_each_atom's_sign": {"agree": 3, "disagree": 0}, "on_each_pair's_order": {"agree": 3, "disagree": 0}, "mean_difference": 0.04, "mean_absolute_difference_as_percent_of_the_mean_size": 10.6, "mean_absolute_difference_in_changes_between_atoms_as_percent_of_their_mean_size": 10.0}}, "median minutes for one hole on 32 CPUs, with each functional starting from the last one's orbitals": {"PBEsol": 2.9, "r²SCAN": 4.1, "HSE06": 14.5}, "run_times": ["single points of the ground state in VASP, in PBEsol, then r²SCAN, then HSE06, 3 runs (252 to 253 atoms): 1,048 to 1,615 s each on 32 vCPUs (AMD EPYC).", "single points with a core hole in VASP, in PBEsol, then r²SCAN, then HSE06, 13 runs (252 to 253 atoms): 894 to 3,786 s each on 32 vCPUs (AMD EPYC, Intel Xeon).", "single points with a core hole and no empty bands in VASP, from PBEsol's ground state, in PBEsol (252 atoms): 215 s on 32 vCPUs (AMD EPYC)."]}